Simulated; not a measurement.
{"formula": "KTlPbS2", "space_group": "C2/m", "property": "refractive index and optical absorption", "method": {"name": "r²SCAN+rVV10 by independent particles, moved to HSE06's gap, without excitons, local fields, phonons or spin–orbit coupling", "program": "dft", "known_error": "In our tests on 54 crystals with direct gaps over 1.2 eV, it missed the refractive index measured below the gap by 3% on average, while Abbe numbers were about a quarter too high, and absorption near the edge was often only half the measured."}, "notes": ["If p, d or f levels of Tl and Pb form a band edge, spin–orbit coupling mixes them, which can brighten a weak or forbidden transition, though not one that parity forbids, and can shrink the spread between polarisations.", "The onsets share the error of HSE06's gap. In our tests on 150 semiconductors to which it gave 1 to 4 eV, HSE06 missed the measured gap by 0.3 eV on average, and was up to about 1 eV too narrow in ionic ones.", "Coordinates of k are in the reciprocal axes of the conventional cell."], "caution": "Some of these results are doubtful; see the notes after them.", "values": {"refractive_index_at_long_wavelengths": 2.65, "electronic_permittivity": 7.02, "refractive_index_at_589_nm": 3.12, "refractive_index_at_589_nm_by_polarisation": {"at 5° from c": 3.03, "along b": 3.18, "nearly perpendicular to the bc plane": 3.18}, "birefringence_at_long_wavelengths": 0.12, "birefringence_at_589_nm": 0.155, "abbe_number": null, "onset_of_direct_absorption_at_1_per_μm_eV": 1.81, "onset_above_band_gap_eV": 0.18, "onset_of_direct_absorption_at_10_per_μm_eV": 2.44, "direct_absorption_at_589_nm_per_μm": 4.0, "efficiency_of_an_ideal_solar_cell_0.5_μm_thick_by_direct_absorption_percent": 23.8}, "structure": {"cell": {"a": 12.714, "b": 6.084, "c": 8.172, "beta": 102.58}, "sites": [["K", "4i", 0.1668, 0, 0.0928], ["Tl", "4i", 0.1689, 0, 0.5338], ["Pb", "4i", 0.5261, 0, 0.7776], ["S", "4i", -0.0271, 0, 0.264], ["S", "4i", 0.353, 0, 0.9044]], "relaxed_in": "r²SCAN+rVV10", "starting_structure": "a calculated one from the Alexandria database"}, "ground_state": {"method": "r²SCAN+rVV10", "program": "dft", "energy_above_hull_meV_per_atom": 94, "magnetic_order": "none"}, "notes_on_the_results": {"notes": ["Every transition is moved up by 0.36 eV, which makes the least direct gap 1.67 eV, as in HSE06. The band gap in HSE06 is 1.63 eV, and without phonons nothing is absorbed between the two.", "The transition across r²SCAN+rVV10's least direct gap, at a point near k = (0, 0.48, 0), is forbidden or nearly so: its Kane energy 2|p|²/m is under 0.01 eV. The first transition at that point whose mean Kane energy is 1 eV or more lies 1.00 eV higher.", "Some polarisation reaches 1 per μm at 1.80 eV, and at 2.13 eV all of them do, a spread of 0.33 eV. The first polarisation lies along b and the last at 9° from a, 90° apart.", "Up to 9 eV, the mean ε₂, smoothed by 0.1 eV, has peaks of 9.2 at 3.6 eV and 7.3 at 4.8 eV.", "Light of 589 nm lies above the direct gap, so the index there is the real part of a complex one, which we haven't tested and which can change fast with the wavelength. The mean index rises by 0.2880 from 656 to 486 nm, for an Abbe number of 7.4, which doesn't count, since the crystal absorbs at or near those wavelengths.", "Sunlight (AM1.5G) offers 24.6 mA/cm² above the band gap of 1.63 eV, of which a film 500 nm thick on a mirror, with no reflection at its front, absorbs 19.5. With only the radiative loss of a perfect absorber with that gap, a film's efficiency would be 23.8%.", "Spin–orbit coupling, which is left out, narrows the least direct gap by 0.11 eV, and may move the onsets by as much.", "The remaining notes are on the crystal's structure and ground state.", "The crystal's relaxation moved far from the starting structure.", "Spin–orbit coupling narrows the gap in r²SCAN+rVV10 little, if at all. In our tests on such compounds of Pb, Bi or Po, that gap was typically 20 to 30% narrower than HSE06's, which may itself be too wide."]}, "run_times": {"this_property": ["HSE06 single point with band energies (10 atoms, 50 k-points, bands at 7 k-points): 38 s on 16 vCPUs (Intel Xeon).", "r²SCAN+rVV10 single point with independent-particle optics (10 atoms, 50 k-points, 103 bands, k·p interpolation between the k-points): 95 s on 4 vCPUs (Intel Xeon).", "r²SCAN+rVV10 single point with independent-particle optics (10 atoms, 50 k-points, 1 k-point for the optics, 17 empty bands): 47 s on 4 vCPUs (Intel Xeon).", "Together these used 20 vCPU-minutes."]}}